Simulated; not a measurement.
{"fragment": "CNH2", "formula": "CH2N", "face": "ZrSi₂(021)", "about": "Part of a network of reactions for the thermal atomic layer deposition of ZrSi2 on itself. The slab was cut from the crystal at rev-vdW-DF2's lattice (a = 3.698, b = 14.789, c = 3.674 Å), and is 8.9 Å thick, with its lowest 56% of atoms held and Si outermost. In rev-vdW-DF2 it had the lowest surface energy, by only 2.8%, of 36 endings of 9 low-index faces that aren't polar, each in its smallest cell, at chemical potentials midway between those of the film's equilibria with its two neighbouring solids. In rev-vdW-DF2's tests of this slab with Cl, CO and an adatom, a finer k-mesh than the energies' moved an energy of adsorption by up to 0.02 eV (1.3%), a wider cell (where the site was the same) by 0.03 eV (2.3%), and more held layers by 0.10 eV (7.1%), where the percentages are of those energies' mean size. By rev-vdW-DF2's static energies this ending would take up more Si even at the film's Si-poor limit, so a lone fragment here binds to a face that would probably be partly covered.", "method": "Plane-wave PAW DFT. rev-vdW-DF2 made the structures and vibrations, from starts that learned potentials proposed, and r²SCAN+rVV10, optB88-vdW and RPBE are single points on those structures. optB88-vdW is close kin to rev-vdW-DF2, so their agreement shows little, and RPBE has no dispersion, so it binds large fragments too weakly. A star marks what is adsorbed. Each fragment is alone in its cell on a clean face, where a film that grows is crowded and rough. Energies are electronic, with no zero-point energy unless they say so. The slab is Zr18Si36, with its lowest 30 atoms held, in a cell of 0.92 nm² by 25 Å, with a dipole correction. Its k-mesh is 2×2 shifted for structures and 3×3 for energies, which are extrapolated from a Gaussian smearing of 0.2 eV. Each energy had a search for lower electronic states. rev-vdW-DF2's also tested for a magnet, and the other methods have spin only where it found one. Free molecules and solids were relaxed in rev-vdW-DF2 too, in cells and meshes of their own, and each method has one cutoff for them and the slab. Atoms count as bonded within 1.22 times the sum of their covalent radii plus 0.1 Å, and hollows of different stacking aren't told apart. Wavenumbers are with the slab held still, so by the reduced mass the stretch of a bond to one of its atoms is too low, by up to about half where that atom is much the lighter.", "search": "The learned potential PET-MAD relaxed 40 starts, which were made by docking it at random sites. It then tried 16 changes to the lowest. Another learned potential relaxed 96 more starts. DFT relaxed 4 of the proposed structures.", "known_errors": ["Against 9 binding energies of H, O and small molecules on Ru, Rh and Ir, derived from measurements, the mean absolute error was 0.33 eV (29% of the mean size) in rev-vdW-DF2, 0.49 (43%) in r²SCAN+rVV10, 0.33 (29%) in optB88-vdW and 0.29 (25%) in RPBE. In rev-vdW-DF2, all of them were too strong. RPBE's error is mostly that of NH₃ and two alkanes, which it binds too weakly or not at all. In rev-vdW-DF2, 7 differences between them of over 0.2 eV (0.61 on average) were 25% off, and 100% had the right sign. So rev-vdW-DF2 missed our pass mark (0.2 eV and 25%, with differences under 50% off and 85% right in sign). Trends between faces are barely tested. No measured case had a halogen, a precursor or a large ligand, or was on Mo or a compound.", "A random 75 early fragments were searched again, about three times as hard and from another seed. In rev-vdW-DF2 that found a state over 0.1 eV lower (3% of a mean formation energy) in 6 of them, by at most 0.8 eV. The larger ones among them had had about 50 to 65 starts on PET-MAD, where later ones have 112."], "formation_energy_eV": {"reaction": "CH4(g) + NH3(g) → CNH2* + 2.5 H2(g)", "rev-vdW-DF2": 1.49, "r²SCAN+rVV10": 1.78, "optB88-vdW": 1.49, "RPBE": 2.32, "range": "0.83 eV, 47% of their mean size (0.29 eV without RPBE)", "signs": "agree"}, "in_rev-vdW-DF2": {"bonded": "C to 1 Si and 2 Zr; N to 1 Zr", "bonds_to_the_slab_Å": {"C1–Si(s)": [1.84], "C1–Zr(s)": [2.27, 2.38], "N2–Zr(s)": [2.48]}, "own_bonds_Å": {"C1–N2": 1.39, "N2–H3": 1.02, "N2–H4": 1.02}, "bader_charge_e": -1.23, "bader_charges_e": {"C1": -0.88, "N2": -1.13, "H3": 0.39, "H4": 0.39}, "work_function_eV": {"clean": 4.95, "with_it": 4.29}, "d_band_centre_of_the_bonded_atoms_when_clean_eV": 1.3, "largest_move_of_a_slab_atom_Å": 0.32, "wavenumbers_cm-1": "170 223 356 390 511 580 675 1113 1205 1570 3318 3411", "poses_and_their_eV_above_it_on_the_structures_mesh": [["C to 1 Si and 2 Zr; N to 1 Zr", 0.0], ["C to 2 Si and 2 Zr; N to 1 Si", 0.1], ["C to 2 Si and 2 Zr; N to 1 Zr", 0.19], ["C to 1 Si and 1 Zr", 0.24]], "structure_Å": "C1 0.00 0.00 0.48; N2 0.04 -1.14 1.28; H3 -0.67 -1.28 2.00; H4 0.96 -1.50 1.54; Zr(s) -0.77 -1.70 -1.00; Zr(s) 1.21 1.21 -1.00; Si(s) -1.54 0.94 0.11"}, "run_times": ["a search for a fragment's poses with the learned potential PET-MAD (58 atoms): 109 s on 16 vCPUs (Intel Xeon).", "relaxations with a learned potential, and not DFT (58 atoms): 10 s on one shared H100.", "rev-vdW-DF2 relaxation of a slab, 5 runs (54 to 58 atoms): 18 to 142 s each on 16 vCPUs (AMD EPYC, Intel Xeon).", "rev-vdW-DF2 single point on a slab, with a search for lower electronic states, 4 runs (54 to 58 atoms): 11 to 205 s each on 16 vCPUs (AMD EPYC, Intel Xeon).", "r²SCAN+rVV10 single point on a slab, with a search for lower electronic states, 2 runs (54 to 58 atoms): 48 to 105 s each on 16 vCPUs (AMD EPYC, Intel Xeon).", "optB88-vdW single point on a slab, with a search for lower electronic states, 2 runs (54 to 58 atoms): 29 to 50 s each on 16 vCPUs (AMD EPYC, Intel Xeon).", "RPBE single point on a slab, with a search for lower electronic states, 2 runs (54 to 58 atoms): 16 to 38 s each on 16 vCPUs (AMD EPYC).", "rev-vdW-DF2 force constants of an adsorbate by finite differences in the DFT code (58 atoms): 364 s on 16 vCPUs (Intel Xeon)."]}